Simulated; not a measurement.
{"material": "amorphous SiO₂/largely crystalline HfO₂ with an oxide layer of 50% Nd and 50% Sc", "family": "dipole layers between amorphous silica and largely crystalline hafnia", "design": {"dopant": "Sc", "codopant": "Nd", "share": 50}, "added_cations_1e14_per_cm2": {"Nd": 3.63, "Sc": 3.63}, "method": "Learned potentials made this structure. NEP89 quenched the two films, and PET-MAD relaxed them, and then, with every mass set to 25 u, melted the middle of the stack at 5000 K, held it at 3200 K for 4.5 ps, cooled it to 1400 K in 9 ps and then to 100 K, and relaxed it. r²SCAN in our DFT code at 500 eV (PAW, Γ point, dipole correction) then relaxed it for up to 12 steps, towards 0.12 eV/Å. Atoms tagged 0 stayed where the potentials put them, and those tagged 2 moved as one body. The undoped stacks' and crystalline oxides' values were calculated beforehand in our DFT code, with the same PAW files. A threshold shift is the vacuum step of a blank, which is the same stack with a layer of HfO₂, less this stack's. The learned potential is poor for open 4f shells, so it melted La in place of Nd, and only the DFT relaxation tells the two apart. There Nd is trivalent, with its 4f electrons held in the core, so their levels are left out of the gap.", "check_against_measurements": "This method missed its check: for six elements, differences between mean shifts were 0.32 V off, where 0.25 was allowed and predicting no change gives 0.44. That supports a large change's direction, and not its size. The other quantities are unchecked. No measured shift was compared for Nd. Measured with Sc alone, in other stacks: −0.05 V for a whole film of its oxide, with fixed charge taken out (Adachi et al., ECS Transactions 11(4), 157, 2007).", "limits": "There is no silicon channel, gate metal or fixed charge, and the layer was put at the interface by hand. The potentials have no explicit long-range electrostatics. PET-MAD's energies favour large dipoles more than r²SCAN's do, so it probably exaggerates differences between layers. The slab's free faces can set its gap. The melt's height is fixed by an assumed volume for each oxide, which the added thickness mostly repeats.", "note": "This is one small glass. Its step scatters from glass to glass by 0.6 to 1.2 V, depending on the layer, so only the mean of many is a prediction. A state's shares are as our DFT code divides it among the atoms, and another division would give other shares.", "caution": "Some of these results are doubtful; see the notes after them.", "zero_of_the_shifts": "The blank only adds HfO₂ to HfO₂, which should shift nothing, yet its vacuum step lies 0.26 ± 0.05 V from that of the stack with no layer, for an unknown cause. So the zero of these shifts is unsure by about that much, and those from the blank were mostly more negative than the measured ones.", "threshold_shift_of_all_cells_V": {"mean": -0.433, "standard_error": 0.063, "cells": 128, "mean_from_the_stack_with_no_layer": -0.168}, "r2SCAN": {"vacuum_step_hafnia_less_silica_eV": 0.309, "slab_gap_eV": 3.811, "highest_filled_state_shares": {"O": 0.95, "Si": 0.0, "Hf": 0.05, "Nd": 0.0, "Sc": 0.0}, "lowest_empty_state_shares": {"O": 0.64, "Si": 0.2, "Hf": 0.02, "Nd": 0.06, "Sc": 0.08}, "threshold_shift_V": -0.856, "largest_force_left_eV_per_angstrom": 0.066, "dopants": {"Nd": {"effective_coordination_number": 4.87, "oxygen_bond_angstrom": 2.326, "share_of_its_oxygens_on_Si": 0.29, "share_of_its_oxygens_on_Hf": 0.65}, "Sc": {"effective_coordination_number": 5.0, "oxygen_bond_angstrom": 2.073, "share_of_its_oxygens_on_Si": 0.31, "share_of_its_oxygens_on_Hf": 0.62}}, "Si_O_Si_bridges": 44, "oxygens_on_one_Si": 8, "O_O_bonds": 0}, "structure_from_the_learned_potentials": {"cell_angstrom": [10.5, 10.5, 29.0], "elements": "O O Si Si O O O O O Si O O O Si Si Si O O Si O Si O O Si O Si O Si O O O O O O O Si Si O Si O Si Si Si O O O Si Si O Si O O O O Si O O Si O O O O O O Si O O O O O Si O Hf O O O O Hf Hf Hf O O O O O Hf O Hf O Hf O O O O Hf Hf O O Hf O O O Hf Hf Hf O O O O Hf O O Hf O O Hf Hf O O O O O O O O Hf O Hf O O O O Hf O O O Hf Hf O Hf O O Hf O O O Nd Sc O O Nd Sc O O O O Sc O O O Nd Sc O Nd", "tags": "01011100010100111110101100111011011000000010000101000001101110110101001122121222111121212111222212121112122211222112112212211112111212212221121211111111111111111111", "positions_angstrom": [[4.548, 9.423, 6.317], [9.808, 3.53, 9.356], [1.286, 8.733, 8.926], [0.383, 2.364, 9.831], [2.157, 0.902, 12.224], [4.04, 2.089, 11.099], [8.358, 1.677, 8.488], [8.595, 7.397, 7.781], [8.01, 4.345, 7.593], [4.313, 5.579, 10.178], [7.079, 8.586, 5.828], [8.397, 4.233, 11.884], [4.397, 6.359, 8.704], [4.321, 5.8, 7.208], [10.176, 9.643, 13.644], [3.175, 2.132, 12.46], [8.898, 8.592, 10.044], [5.088, 6.181, 11.496], [9.207, 5.538, 11.496], [0.946, 1.65, 8.47], [9.382, 7.299, 9.164], [2.76, 8.645, 8.239], [6.049, 1.597, 9.763], [5.21, 6.399, 13.16], [8.089, 6.135, 5.602], [7.242, 4.876, 6.248], [9.649, 8.497, 14.683], [4.621, 2.5, 9.677], [4.064, 2.058, 13.794], [6.336, 0.711, 5.346], [2.769, 5.532, 10.703], [5.554, 8.014, 13.442], [6.229, 2.314, 7.385], [1.202, 6.627, 15.867], [6.367, 8.847, 18.008], [0.662, 1.818, 6.859], [0.393, 9.435, 6.252], [3.767, 2.085, 8.32], [6.037, 2.273, 5.787], [2.039, 2.406, 6.283], [8.977, 3.139, 8.057], [6.831, 1.205, 8.386], [2.207, 9.82, 11.861], [0.237, 0.528, 5.953], [6.647, 10.227, 7.765], [4.456, 2.57, 5.647], [3.451, 2.866, 6.902], [8.235, 8.558, 11.504], [1.895, 8.942, 5.81], [1.716, 4.505, 11.384], [9.952, 2.892, 6.774], [6.951, 3.549, 5.276], [3.434, 4.455, 7.184], [9.718, 8.455, 5.658], [8.378, 7.651, 6.194], [4.909, 4.093, 9.787], [1.605, 3.296, 10.318], [3.227, 8.516, 6.665], [8.61, 7.05, 12.183], [0.333, 5.281, 11.765], [8.953, 9.663, 12.482], [3.613, 6.975, 6.338], [3.446, 4.769, 17.379], [6.652, 8.957, 11.382], [6.135, 9.835, 6.267], [8.962, 5.967, 9.946], [0.512, 7.299, 9.103], [1.115, 9.225, 12.952], [0.296, 9.447, 7.865], [5.799, 5.492, 6.642], [5.419, 9.344, 12.478], [1.606, 9.432, 10.38], [1.396, 10.488, 22.194], [5.231, 8.742, 21.715], [9.128, 3.589, 19.606], [0.028, 10.492, 23.667], [1.065, 6.982, 20.074], [9.233, 1.737, 23.295], [1.395, 6.988, 22.193], [9.233, 8.736, 23.297], [3.815, 9.36, 11.973], [7.103, 6.935, 16.083], [3.849, 10.377, 19.55], [1.004, 8.886, 17.948], [5.276, 6.991, 23.673], [7.632, 7.133, 18.121], [8.088, 10.487, 23.723], [2.29, 3.329, 18.325], [2.508, 1.738, 21.911], [10.316, 5.442, 19.598], [1.061, 1.636, 18.023], [7.818, 2.214, 14.118], [0.028, 6.991, 23.668], [8.088, 3.488, 23.722], [3.98, 8.736, 23.298], [6.644, 6.988, 22.199], [10.156, 0.546, 14.445], [10.48, 5.244, 21.71], [2.401, 0.032, 18.137], [7.756, 1.738, 21.911], [0.748, 4.688, 17.983], [9.074, 10.473, 19.782], [7.619, 3.297, 18.384], [1.395, 3.488, 22.194], [5.134, 8.76, 19.606], [8.087, 6.987, 23.724], [5.276, 10.49, 23.672], [7.757, 5.239, 21.91], [3.947, 7.476, 18.68], [4.918, 1.719, 19.541], [7.758, 8.737, 21.911], [5.276, 3.49, 23.674], [3.98, 5.237, 23.3], [7.438, 0.498, 16.053], [3.699, 3.328, 19.789], [3.981, 1.737, 23.3], [7.607, 10.494, 18.287], [8.901, 8.852, 17.817], [10.481, 8.742, 21.711], [5.23, 5.243, 21.716], [9.484, 6.352, 17.42], [0.028, 3.489, 23.666], [2.835, 3.489, 23.722], [6.871, 5.115, 17.882], [6.375, 7.089, 19.969], [10.276, 1.703, 19.588], [6.362, 3.378, 20.02], [6.645, 10.487, 22.2], [6.392, 0.009, 20.039], [6.358, 1.698, 18.115], [5.744, 3.363, 15.575], [2.836, 10.488, 23.722], [10.486, 4.979, 16.085], [10.48, 1.743, 21.709], [2.509, 8.738, 21.907], [1.125, 10.485, 20.038], [9.232, 5.238, 23.296], [6.644, 3.488, 22.199], [5.229, 1.743, 21.716], [8.98, 1.653, 15.684], [3.94, 6.052, 14.088], [2.835, 6.988, 23.721], [10.285, 8.756, 19.613], [2.508, 5.238, 21.909], [9.006, 7.037, 19.752], [2.42, 3.638, 12.622], [3.411, 3.964, 15.115], [6.004, 1.512, 14.788], [9.042, 5.587, 14.733], [1.121, 3.403, 20.088], [8.123, 2.011, 11.842], [8.003, 7.156, 14.34], [10.136, 1.525, 10.96], [3.578, 1.75, 17.812], [8.664, 3.619, 16.42], [6.536, 5.678, 13.739], [10.373, 7.996, 16.558], [8.949, 1.585, 17.861], [3.168, 9.595, 16.58], [5.924, 0.187, 13.176], [4.799, 5.312, 19.366], [7.137, 4.806, 15.605], [1.186, 3.516, 15.586], [3.374, 7.442, 16.416]]}, "structure_after_r2SCAN": {"cell_angstrom": [10.5, 10.5, 29.0], "elements": "O O Si Si O O O O O Si O O O Si Si Si O O Si O Si O O Si O Si O Si O O O O O O O Si Si O Si O Si Si Si O O O Si Si O Si O O O O Si O O Si O O O O O O Si O O O O O Si O Hf O O O O Hf Hf Hf O O O O O Hf O Hf O Hf O O O O Hf Hf O O Hf O O O Hf Hf Hf O O O O Hf O O Hf O O Hf Hf O O O O O O O O Hf O Hf O O O O Hf O O O Hf Hf O Hf O O Hf O O O Nd Sc O O Nd Sc O O O O Sc O O O Nd Sc O Nd", "tags": "01011100010100111110101100111011011000000010000101000001101110110101001122121222111121212111222212121112122211222112112212211112111212212221121211111111111111111111", "positions_angstrom": [[4.548, 9.423, 6.317], [9.832, 3.511, 9.336], [1.286, 8.733, 8.926], [0.322, 2.29, 9.839], [2.052, 0.819, 12.2], [3.986, 1.978, 11.072], [8.358, 1.677, 8.488], [8.595, 7.397, 7.781], [8.01, 4.345, 7.593], [4.227, 5.546, 10.152], [7.079, 8.586, 5.828], [8.311, 4.098, 11.718], [4.397, 6.359, 8.704], [4.321, 5.8, 7.208], [10.08, 9.448, 13.536], [3.096, 2.025, 12.423], [8.858, 8.529, 10.006], [4.931, 6.176, 11.469], [9.143, 5.406, 11.411], [0.946, 1.65, 8.47], [9.39, 7.253, 9.152], [2.76, 8.645, 8.239], [6.049, 1.596, 9.764], [5.086, 6.317, 13.125], [8.089, 6.135, 5.602], [7.242, 4.876, 6.248], [9.525, 8.257, 14.489], [4.592, 2.468, 9.694], [3.964, 1.875, 13.752], [6.336, 0.711, 5.346], [2.665, 5.445, 10.613], [5.5, 7.917, 13.385], [6.229, 2.314, 7.385], [0.992, 6.317, 15.63], [6.122, 8.507, 17.741], [0.662, 1.818, 6.859], [0.393, 9.435, 6.252], [3.767, 2.085, 8.32], [6.037, 2.273, 5.787], [2.039, 2.406, 6.283], [8.977, 3.139, 8.057], [6.831, 1.205, 8.386], [2.141, 9.739, 11.847], [0.237, 0.528, 5.953], [6.647, 10.227, 7.765], [4.456, 2.57, 5.647], [3.451, 2.866, 6.902], [8.135, 8.438, 11.428], [1.895, 8.942, 5.81], [1.662, 4.419, 11.372], [9.952, 2.892, 6.774], [6.951, 3.549, 5.276], [3.434, 4.455, 7.184], [9.718, 8.455, 5.658], [8.378, 7.651, 6.194], [4.855, 4.061, 9.804], [1.559, 3.16, 10.376], [3.227, 8.516, 6.665], [8.5, 6.912, 12.059], [0.264, 5.168, 11.75], [8.851, 9.547, 12.395], [3.613, 6.975, 6.338], [3.293, 4.487, 17.152], [6.552, 8.795, 11.27], [6.135, 9.835, 6.267], [8.986, 5.883, 9.863], [0.512, 7.299, 9.103], [1.03, 9.063, 12.854], [0.296, 9.447, 7.865], [5.799, 5.492, 6.642], [5.35, 9.221, 12.384], [1.571, 9.445, 10.345], [1.12, 10.132, 21.894], [4.955, 8.387, 21.415], [8.892, 3.284, 19.311], [-0.248, 10.136, 23.367], [0.804, 6.654, 19.774], [8.957, 1.382, 22.994], [1.119, 6.632, 21.893], [8.957, 8.381, 22.997], [3.733, 9.254, 11.938], [7.001, 6.662, 15.882], [3.594, 10.028, 19.22], [0.811, 8.517, 17.654], [5.0, 6.635, 23.373], [7.397, 6.816, 17.926], [7.812, 10.132, 23.423], [2.068, 3.006, 18.031], [2.232, 1.382, 21.611], [10.039, 5.144, 19.308], [0.787, 1.309, 17.673], [7.733, 2.001, 13.994], [-0.248, 6.635, 23.368], [7.812, 3.133, 23.421], [3.704, 8.381, 22.998], [6.368, 6.633, 21.899], [10.117, 0.318, 14.369], [10.204, 4.888, 21.41], [2.16, -0.274, 17.805], [7.48, 1.383, 21.611], [0.606, 4.425, 17.756], [8.817, 10.134, 19.515], [7.367, 2.966, 18.129], [1.119, 3.133, 21.894], [4.862, 8.413, 19.326], [7.811, 6.632, 23.424], [5.0, 10.134, 23.372], [7.481, 4.884, 21.61], [3.706, 7.083, 18.447], [4.662, 1.378, 19.245], [7.482, 8.382, 21.611], [5.0, 3.134, 23.373], [3.704, 4.882, 22.999], [7.315, 0.182, 15.805], [3.473, 3.012, 19.49], [3.705, 1.381, 23.0], [7.357, 10.147, 18.037], [8.678, 8.512, 17.569], [10.205, 8.387, 21.411], [4.954, 4.887, 21.416], [9.286, 5.969, 17.249], [-0.248, 3.134, 23.366], [2.559, 3.133, 23.421], [6.653, 4.805, 17.632], [6.119, 6.743, 19.687], [10.051, 1.373, 19.304], [6.114, 3.03, 19.718], [6.369, 10.132, 21.9], [6.123, -0.327, 19.744], [6.102, 1.356, 17.799], [5.667, 3.143, 15.418], [2.56, 10.132, 23.422], [10.364, 4.633, 15.878], [10.204, 1.387, 21.409], [2.233, 8.383, 21.607], [0.873, 10.153, 19.718], [8.956, 4.882, 22.996], [6.368, 3.133, 21.899], [4.953, 1.388, 21.415], [8.869, 1.362, 15.554], [3.832, 5.97, 14.08], [2.559, 6.632, 23.421], [10.055, 8.439, 19.336], [2.232, 4.883, 21.609], [8.745, 6.738, 19.525], [2.427, 3.577, 12.597], [3.395, 3.8, 14.983], [5.892, 1.288, 14.696], [8.925, 5.35, 14.517], [0.89, 2.985, 19.778], [8.015, 1.881, 11.793], [7.878, 6.932, 14.165], [10.022, 1.424, 10.899], [3.344, 1.431, 17.524], [8.589, 3.342, 16.221], [6.388, 5.493, 13.581], [10.126, 7.627, 16.351], [8.686, 1.275, 17.653], [2.954, 9.308, 16.275], [5.878, 0.101, 12.977], [4.628, 4.954, 19.071], [7.074, 4.575, 15.415], [1.2, 3.258, 15.448], [3.037, 7.126, 16.273]]}, "notes_on_the_results": {"known_limit": "Where our DFT code holds a lanthanide's 4f shell in the core, it uses pslibrary's PAW files with an added f projector. That projector was set by agreement with VASP, so a repeat in VASP isn't wholly independent. "}, "run_times": ["melt and quench of 2 cells with the learned potential PET-MAD, 64 runs (164 atoms): 2,202 to 6,378 s each on 4 vCPUs (AMD EPYC, Intel Xeon).", "r²SCAN relaxation in our DFT code, 128 runs (164 atoms): 132 to 704 s each on 16 vCPUs (AMD EPYC, Intel Xeon).", "HSE06 single point in our DFT code, 4 runs (164 atoms): 435 to 778 s each on 16 vCPUs (AMD EPYC)."]}